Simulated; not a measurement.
{"material": "C2/m CuAl(10-1) on Im-3m Ta(111)", "family": "joints between two conductors", "design": {"substrate": "Ta", "film": "CuAl", "fit": 1}, "method": "One abrupt interface between two stoichiometric slabs in vacuum, at 0 K, with the film strained to the substrate. Indices are on the axes of each space group's standard setting. Each crystal was relaxed beforehand in r²SCAN+rVV10 in VASP. The learned potential PET-MAD ranked its faces and endings, and with D3 chose the arrangement, and but for magnetic metals and some other magnets set the film's thinning and inner displacements and each slab's far face, which DFT holds as they are. r²SCAN+rVV10 in our DFT code (PAW, 480 eV, dipole correction) relaxed up to 6 Å on each side of the interface, and the same atoms of each slab alone, for up to three pairs of endings. The values are those of the pair with the highest work of separation less the cost of its two cuts, which is the potential's less what the bare slabs gain in DFT.", "check_against_measurements": {"summary": "The works were compared with published values for 30 pairs. The 6 pairs of solid elements, whose values rest on estimated surface energies, were 0.27 J/m² off (root mean square), but the 24 of a metal on a carbide, nitride or boride, mostly measured as liquid drops and then raised by 28% (the median by which the solid metals' calculated surface energies exceed their liquids' measured surface tensions), were 1.3 J/m² too high on average, and their differences hardly beat predicting none (1.15 against 1.26 J/m²). The work functions of 41 faces, nearly all of elements, were 0.31 eV off, and 0.11 eV too low on average. Works between other compounds, and the distance, are unchecked. About a fifth of the library was added after this comparison: most of its magnets, ordered alloys and semimetals, every crystal of over 24 atoms, and those with Pr, Nd or a noble gas.", "properties": {"work of separation": {"bar": "missed, with an error in a change of 1.18 J/m², against a bar of 0.45 and 1.44 for predicting no change", "least_change_taken_as_resolved": "1.45 J/m²"}, "contact potential": {"bar": "missed, with an error in a change of 0.41 eV, against a bar of 0.30 and 0.82 for predicting no change", "least_change_taken_as_resolved": "0.45 eV"}}}, "warnings": ["Nothing tests how far the two crystals would react in time, or whether this interface could be grown. Other faces, endings or oxygen contents can give very different values."], "caution": "Some of these results are doubtful; see the notes after them.", "substrate": {"formula": "Ta", "space_group": "Im-3m", "lattice_lengths_A": [3.294, 3.294, 3.294], "face": "(111)", "cells_in_the_ending": 1, "outer_planes_before_relaxing": "Ta, Ta at 1.0 Å, Ta at 1.9 Å, Ta at 2.9 Å", "bare_work_function_eV": 3.95}, "film": {"formula": "CuAl", "space_group": "C2/m", "lattice_lengths_A": [11.932, 4.062, 6.834], "face": "(10-1)", "cells_in_the_ending": 1, "outer_planes_before_relaxing": "Al, CuAl at 0.9 Å, Al at 1.3 Å, Cu₃Al at 2.1 Å", "on_the_relaxed_bare_face": "each element's outermost atom lies at a depth of 0.0 Å for Al and 0.8 Å for Cu", "note": "The lattice lengths are the unstrained crystal's, and the bare levels the strained film's.", "bare_work_function_eV": 4.34}, "fit": "2 cells of CuAl(10-1) on 4 of Ta(111), with [010] along [1-21], in 75.2 Å² and 132 atoms; the film is strained by −0.7% and −4.9% in the plane and +2.2% along its normal", "values": {"work_of_separation_J_per_m2": 4.49, "shortest_distance_across_A": 2.56, "contact_potential_eV": 0.39}, "standard_errors": {"work_of_separation_J_per_m2": 0.08, "contact_potential_eV": 0.05, "shortest_distance_across_A": 0.03}, "definitions": {"work_of_separation_J_per_m2": "The energy to part the interface into two relaxed slabs, with the film still strained.", "shortest_distance_across_A": "The shortest distance between an atom of the substrate and one of the film.", "contact_potential_eV": "The film's work function less the substrate's, on the bare faces that join.", "standard_errors": "Rough allowances for tied endings, a field in a slab, charge in r²SCAN's bands or a semimetal's gap on the k-mesh. They aren't statistical, and leave out the method's own error."}, "search": ["the learned potential PET-MAD, with D3's dispersion, relaxed 32 placings of 3 pairs of endings, and has a work of separation of 4.85 J/m² for this one", "CuAl ends, before relaxing and in one cell of its face, in Al, CuAl at 0.9 Å, Al at 1.3 Å, Cu₃Al at 2.1 Å"], "other_endings": ["in the same DFT with CuAl ending in CuAl, Al at 0.5 Å, Cu₃Al at 1.3 Å, Al at 2.1 Å, which ranks 0.13 J/m² behind: contact potential +0.49 eV and work of separation 4.33 J/m², with a bare work function of 4.44 eV for CuAl and Cu–Ta nearest across (its joined cell's furthest atom, of Al, moved 2.11 Å; less sure, for a rearranged joined cell)", "in the same DFT with CuAl ending in Cu, Al at 0.3 Å, Cu₃Al at 1.1 Å, Al at 1.9 Å, which ranks 0.26 J/m² behind: contact potential +0.31 eV and work of separation 4.23 J/m², with a bare work function of 4.27 eV for CuAl and Cu–Ta nearest across (its joined cell's furthest atom, of Cu, moved 2.33 Å; less sure, for a rearranged joined cell)", "another pair of endings ties with the first, in this ranking or in the potential's alone, so its values could have come first"], "bonding": "shortest distance across 2.56 Å (Al–Ta, the film's atom first); contacts within 1.17 times their covalent radii and 0.7 Å of both atoms' shortest: Al–Ta 45.2 per nm² at 2.56–3.33 Å, Cu–Ta 23.9 per nm² at 2.60–3.30 Å", "structure": {"cell_A": [[0.0, 8.069, 0.0], [-9.317, 0.0, 0.0], [0.0, 0.0, 38.4]], "symbols": "Ta Ta Ta Ta Ta Ta Ta Ta Ta Ta Ta Ta Ta Ta Ta Ta Ta Ta Ta Ta Ta Ta Ta Ta Ta Ta Ta Ta Ta Ta Ta Ta Ta Ta Ta Ta Ta Ta Ta Ta Ta Ta Ta Ta Ta Ta Ta Ta Ta Ta Ta Ta Cu Al Cu Cu Al Cu Al Cu Al Al Cu Al Cu Cu Al Cu Al Cu Al Al Cu Al Cu Cu Al Cu Al Cu Al Al Cu Al Cu Cu Al Cu Al Cu Al Al Cu Al Cu Cu Al Cu Al Cu Al Al Cu Al Cu Cu Al Cu Al Cu Al Al Cu Al Cu Cu Al Cu Al Cu Al Al Cu Al Cu Cu Al Cu Al Cu Al Al", "substrate_atoms": 52, "positions_from_the_learned_potential_A": [[-4.65, 0.0, 6.55], [-2.32, 1.34, 7.29], [-4.65, 2.69, 8.03], [-6.98, 4.04, 9.15], [-2.33, 1.35, 10.05], [-4.66, 2.69, 11.01], [-4.66, -0.0, 11.96], [-2.33, 1.35, 12.87], [-4.65, 2.7, 13.85], [-4.66, 0.03, 14.87], [-2.3, 1.34, 15.67], [-4.64, 2.73, 16.66], [-4.67, 0.08, 17.82], [-6.98, 4.04, 6.55], [-4.65, 5.38, 7.29], [-6.98, 6.72, 8.03], [-9.31, 0.0, 9.15], [-4.66, 5.38, 10.05], [-6.99, 6.72, 11.01], [-6.99, 4.03, 11.96], [-4.65, 5.38, 12.87], [-6.99, 6.72, 13.85], [-6.98, 4.04, 14.87], [-4.65, 5.42, 15.67], [-6.95, 6.75, 16.7], [-7.0, 4.1, 17.79], [-9.31, 0.0, 6.55], [-6.98, 1.34, 7.29], [-9.31, 2.69, 8.03], [-2.33, 4.04, 9.15], [-6.99, 1.35, 10.05], [-9.32, 2.69, 11.01], [0.0, 0.0, 11.96], [-6.99, 1.35, 12.88], [-9.31, 2.69, 13.89], [-9.31, 8.05, 14.86], [-6.99, 1.35, 15.72], [-9.3, 2.64, 16.72], [-0.01, 7.98, 17.69], [-2.32, 4.04, 6.55], [-9.31, 5.38, 7.29], [-2.32, 6.72, 8.03], [-4.65, 0.0, 9.15], [-9.31, 5.38, 10.05], [-2.33, 6.72, 11.01], [-2.33, 4.03, 11.96], [-0.0, 5.37, 12.9], [-2.33, 6.72, 13.87], [-2.32, 4.04, 14.87], [-9.31, 5.36, 15.73], [-2.36, 6.75, 16.73], [-2.21, 4.09, 17.83], [-2.32, 0.64, 31.85], [-9.2, 0.64, 31.46], [-1.13, 6.69, 30.99], [-8.06, 2.65, 30.74], [-3.48, 6.69, 31.19], [-5.68, 6.69, 30.5], [-6.88, 0.64, 30.05], [-4.38, 0.64, 29.93], [-2.0, 0.64, 29.46], [-0.24, 6.69, 28.73], [-7.04, 6.69, 28.44], [-4.4, 6.69, 28.35], [-5.73, 0.64, 27.58], [-3.38, 0.64, 27.39], [-8.03, 0.64, 27.43], [-1.0, 0.64, 27.23], [-2.27, 2.65, 26.56], [-9.05, 2.66, 26.29], [-6.55, 2.64, 26.08], [-4.82, 0.65, 25.28], [-2.32, 0.63, 25.07], [-9.11, 0.64, 24.81], [-1.07, 2.66, 24.08], [-8.0, 2.64, 24.02], [-3.35, 2.66, 23.97], [-5.63, 2.64, 23.94], [-7.0, 0.78, 22.78], [-4.41, 0.59, 22.86], [-1.88, 0.63, 22.56], [-9.21, 2.55, 21.9], [-6.97, 6.64, 21.7], [-4.5, 6.72, 21.21], [-5.84, 0.57, 20.51], [-3.43, 0.7, 20.49], [-7.1, 1.4, 18.44], [-0.8, 0.61, 20.37], [-2.13, 2.7, 20.5], [-9.22, 2.72, 19.32], [-4.67, 2.72, 19.2], [-2.25, 1.31, 18.3], [-2.32, 4.67, 31.85], [-9.2, 4.67, 31.46], [-1.13, 2.65, 30.99], [-8.06, 6.69, 30.74], [-3.48, 2.65, 31.19], [-5.68, 2.65, 30.5], [-6.88, 4.67, 30.05], [-4.38, 4.67, 29.93], [-2.0, 4.67, 29.46], [-0.24, 2.66, 28.73], [-7.04, 2.65, 28.44], [-4.4, 2.65, 28.35], [-5.73, 4.67, 27.58], [-3.38, 4.67, 27.39], [-8.03, 4.67, 27.43], [-1.0, 4.67, 27.23], [-2.27, 6.69, 26.56], [-9.05, 6.69, 26.29], [-6.55, 6.68, 26.08], [-4.82, 4.69, 25.28], [-2.32, 4.67, 25.07], [-9.11, 4.67, 24.81], [-1.07, 6.69, 24.08], [-8.02, 6.7, 23.93], [-3.36, 6.69, 23.92], [-5.66, 6.71, 23.84], [-6.95, 4.54, 22.97], [-4.43, 4.74, 22.84], [-1.85, 4.68, 22.64], [-0.12, 6.75, 21.73], [-7.09, 2.58, 20.68], [-4.76, 2.64, 21.67], [-5.79, 4.68, 20.51], [-3.43, 4.67, 20.52], [-8.12, 4.74, 20.44], [-1.08, 4.84, 20.41], [-2.25, 6.79, 19.45], [-9.25, 5.39, 18.31], [-6.88, 6.79, 19.3], [-4.6, 5.39, 18.34]], "relaxed_positions_A": [[-4.65, 0.0, 6.55], [-2.32, 1.34, 7.29], [-4.65, 2.69, 8.03], [-6.98, 4.04, 9.15], [-2.33, 1.35, 10.05], [-4.66, 2.69, 11.01], [-4.66, 0.0, 11.96], [-2.33, 1.37, 12.86], [-4.65, 2.72, 13.86], [-4.66, 0.04, 14.82], [-2.3, 1.37, 15.67], [-4.65, 2.74, 16.66], [-4.69, 0.13, 17.75], [-6.98, 4.04, 6.55], [-4.65, 5.38, 7.29], [-6.98, 6.72, 8.03], [-9.31, 0.0, 9.15], [-4.66, 5.38, 10.05], [-6.99, 6.72, 11.01], [-6.99, 4.03, 11.96], [-4.66, 5.4, 12.85], [-6.99, 6.74, 13.86], [-6.99, 4.06, 14.84], [-4.65, 5.41, 15.67], [-6.96, 6.76, 16.7], [-7.01, 4.11, 17.73], [-9.31, 0.0, 6.55], [-6.98, 1.34, 7.29], [-9.31, 2.69, 8.03], [-2.33, 4.04, 9.15], [-6.99, 1.35, 10.05], [-9.32, 2.69, 11.01], [0.0, 0.0, 11.96], [-6.98, 1.36, 12.86], [-9.31, 2.71, 13.87], [-9.32, 8.07, 14.82], [-7.0, 1.37, 15.7], [-9.31, 2.68, 16.71], [-0.03, 7.99, 17.6], [-2.32, 4.04, 6.55], [-9.31, 5.38, 7.29], [-2.32, 6.72, 8.03], [-4.65, 0.0, 9.15], [-9.31, 5.38, 10.05], [-2.33, 6.72, 11.01], [-2.33, 4.03, 11.96], [-0.0, 5.39, 12.87], [-2.33, 6.74, 13.86], [-2.31, 4.06, 14.83], [-9.32, 5.38, 15.7], [-2.38, 6.75, 16.72], [-2.21, 4.15, 17.79], [-2.34, 0.63, 31.87], [-9.21, 0.63, 31.48], [-1.14, 6.69, 31.01], [-8.08, 2.65, 30.77], [-3.5, 6.69, 31.21], [-5.7, 6.69, 30.52], [-6.89, 0.63, 30.07], [-4.39, 0.63, 29.95], [-2.01, 0.64, 29.48], [-0.26, 6.69, 28.75], [-7.05, 6.69, 28.46], [-4.41, 6.68, 28.37], [-5.74, 0.63, 27.6], [-3.39, 0.63, 27.41], [-8.04, 0.63, 27.45], [-1.01, 0.64, 27.25], [-2.28, 2.65, 26.58], [-9.06, 2.66, 26.31], [-6.57, 2.64, 26.11], [-4.83, 0.65, 25.3], [-2.34, 0.63, 25.09], [-9.12, 0.64, 24.83], [-1.06, 2.65, 24.07], [-8.0, 2.64, 24.04], [-3.36, 2.66, 23.98], [-5.64, 2.64, 23.97], [-6.97, 0.78, 22.8], [-4.4, 0.56, 22.86], [-1.85, 0.63, 22.58], [-9.19, 2.57, 21.89], [-6.97, 6.64, 21.73], [-4.52, 6.72, 21.22], [-5.83, 0.58, 20.49], [-3.43, 0.69, 20.48], [-7.13, 1.38, 18.42], [-0.82, 0.62, 20.32], [-2.15, 2.7, 20.57], [-9.23, 2.73, 19.3], [-4.69, 2.69, 19.23], [-2.26, 1.36, 18.31], [-2.34, 4.67, 31.87], [-9.21, 4.67, 31.48], [-1.14, 2.65, 31.01], [-8.08, 6.69, 30.77], [-3.5, 2.65, 31.21], [-5.7, 2.65, 30.52], [-6.89, 4.67, 30.07], [-4.39, 4.67, 29.95], [-2.01, 4.67, 29.48], [-0.26, 2.65, 28.75], [-7.05, 2.65, 28.46], [-4.41, 2.65, 28.37], [-5.74, 4.67, 27.6], [-3.39, 4.67, 27.41], [-8.04, 4.67, 27.45], [-1.01, 4.67, 27.25], [-2.28, 6.68, 26.58], [-9.06, 6.69, 26.31], [-6.57, 6.68, 26.11], [-4.83, 4.68, 25.3], [-2.34, 4.67, 25.09], [-9.12, 4.67, 24.83], [-1.07, 6.69, 24.06], [-8.02, 6.71, 23.95], [-3.37, 6.68, 23.96], [-5.67, 6.7, 23.87], [-6.93, 4.55, 22.99], [-4.43, 4.74, 22.83], [-1.85, 4.68, 22.65], [-0.12, 6.75, 21.69], [-7.09, 2.58, 20.65], [-4.82, 2.63, 21.7], [-5.79, 4.68, 20.5], [-3.43, 4.68, 20.5], [-8.11, 4.73, 20.45], [-1.08, 4.8, 20.39], [-2.22, 6.76, 19.45], [-9.25, 5.42, 18.3], [-6.89, 6.78, 19.33], [-4.61, 5.43, 18.37]], "largest_force_eV_per_A": 0.077}, "notes_on_the_results": {"warnings": ["The joined cell has rearranged, moving an atom of Al in CuAl by 2.7 Å, and another search could end elsewhere.", "The crystals have begun to react or mix, and the values include that. These atoms have lost at least half of their shortest bonds to their own crystal, and are bonded to the other: 1 Al of CuAl (from Cu to Ta).", "Alone, the slab of CuAl has rearranged, moving an atom of Al by 1.3 Å. Its bare levels are that slab's, and the work is measured against it."]}, "run_times": ["structure search with the learned potential PET-MAD and D3 (132 atoms): 368 s on 16 vCPUs (AMD EPYC).", "r²SCAN+rVV10 relaxation of a slab in our DFT code, 7 runs (52 to 132 atoms): 41 to 440 s each on 16 vCPUs (Intel Xeon).", "r²SCAN+rVV10 single point of a slab in our DFT code, 7 runs (52 to 132 atoms): 22 to 504 s each on 16 vCPUs (AMD EPYC, Intel Xeon)."]}